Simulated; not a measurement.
{"formula": "YAu2Zn", "space_group": "Pnma", "property": "Bader charges", "method": {"name": "r²SCAN, with Bader's analysis of the density", "program": "our DFT code", "known_error": "In our tests on over 100 crystals, our DFT code's and VASP's mean charges of an element differed by 0.01 e in the median, and by about 0.3 e at most, in perchlorates, where our DFT code's match a calculation with all the electrons."}, "notes": ["A Bader charge is not an oxidation state: in a salt it's usually smaller, and in an alloy it also counts how the atoms share the space.", "Our own script averages the atoms' charges, and gives any maximum of the density on a bond between two like atoms of a non-metal or metalloid to those atoms.", "Electrons between the atoms, as in an electride, count as an atom's unless the density has a maximum there.", "The values leave out spin–orbit coupling."], "structure": {"cell": {"a": 7.251, "b": 4.361, "c": 10.005}, "sites": [["Y", "4c", 0.2316, 0.25, 0.1743], ["Au", "4c", 0.064, 0.25, 0.8552], ["Au", "4c", 0.2404, 0.25, 0.471], ["Zn", "4c", 0.4376, 0.25, 0.8875]], "relaxed_in": "r²SCAN", "starting_structure": "a calculated one from the Alexandria database"}, "values": {"mean_charges_e": {"Y": 1.82, "Au": -1.03, "Zn": 0.24}, "mean_basin_volumes_Å3": {"Y": 15.4, "Au": 24.5, "Zn": 14.6}}, "ground_state": {"method": "r²SCAN", "program": "our DFT code", "energy_above_hull_meV_per_atom": 31, "magnetic_order": "none"}, "run_times": {"this_property": ["Our DFT code, r²SCAN single point with Bader charges (16 atoms, 288 k-points): 27 s on 16 vCPUs (Intel Xeon)."]}}